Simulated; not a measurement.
{"formula": "Ba4Ir3TaO12", "space_group": "R-3m", "property": "electric field gradients and quadrupole couplings", "method": {"name": "r²SCAN", "program": "dft", "known_error": "These runs use's own PAW data, which differ from the ground state's."}, "notes": ["The gradients are for atoms at rest. Vzz is the tensor's principal value of largest size. A coupling is the size of eQVzz/h, for the isotope's tabulated quadrupole moment Q (Stone, IAEA, INDC(NDS)-0833, 2021). A site's number counts its element's sites in the structure's order.", "Spin–orbit coupling is left out, which can move the gradients at and beside Ir and Ta. In our tests it moved some heavy elements' by next to nothing, and Bi's in Bi₂Se₃ by over half."], "caution": "The crystal's structure or ground state is in some doubt; see the notes after the results.", "structure": {"cell": {"a": 5.784, "c": 28.613}, "sites": [["Ba", "6c", 0, 0, 0.2145], ["Ba", "6c", 0, 0, 0.3706], ["Ir", "3a", 0, 0, 0], ["Ir", "6c", 0, 0, 0.0877], ["Ta", "3b", 0, 0, 0.5], ["O", "18h", 0.1598, 0.8402, 0.9563], ["O", "18h", 0.1632, 0.8368, 0.5394]], "relaxed_in": "r²SCAN", "starting_structure": "a guess, made by putting other elements into another crystal's structure, and relaxing or resizing it with learned potentials"}, "values": {"sites": {"Ba1": {"Vzz_1e21_V_per_m2": 1.36, "asymmetry": 0.0, "isotope": "137Ba", "quadrupole_coupling_size_MHz": 7.77, "highest_NQR_line_MHz": 3.88}, "Ba2": {"Vzz_1e21_V_per_m2": 6.09, "asymmetry": 0.0, "isotope": "137Ba", "quadrupole_coupling_size_MHz": 34.8, "highest_NQR_line_MHz": 17.4}, "Ir1": {"Vzz_1e21_V_per_m2": 39.6, "asymmetry": 0.0, "Vzz_axis": "along c", "isotope": "191Ir", "quadrupole_coupling_size_MHz": 782, "highest_NQR_line_MHz": 391}, "Ir2": {"Vzz_1e21_V_per_m2": 25.6, "asymmetry": 0.0, "Vzz_axis": "along c", "isotope": "191Ir", "quadrupole_coupling_size_MHz": 504, "highest_NQR_line_MHz": 252}, "Ta": {"Vzz_1e21_V_per_m2": 5.68, "asymmetry": 0.0, "isotope": "181Ta", "quadrupole_coupling_size_MHz": 436, "highest_NQR_line_MHz": 93.4}, "O1": {"Vzz_1e21_V_per_m2": -12.3, "asymmetry": 0.14, "isotope": "17O", "quadrupole_coupling_size_MHz": 7.63, "highest_NQR_line_MHz": 2.28}, "O2": {"Vzz_1e21_V_per_m2": 8.09, "asymmetry": 0.19, "isotope": "17O", "quadrupole_coupling_size_MHz": 5.01, "highest_NQR_line_MHz": 1.49}}}, "ground_state": {"method": "r²SCAN", "program": "dft", "energy_above_hull_meV_per_atom": 0, "magnetic_order": "none"}, "notes_on_the_results": {"notes": ["By Löwdin's projections in the DFT code, Ir1's d orbitals hold 7.11 electrons, and dxy + dx²−y² − (dxz + dyz)/2 − dz² is +0.59, with z along the axis of Vzz; Ir2's d orbitals hold 7.16 electrons, and dxy + dx²−y² − (dxz + dyz)/2 − dz² is +0.31, with z along the axis of Vzz. These counts move charge from anions to cations, so they compare only between sites with like neighbours, and to about 0.03 electron. A positive imbalance makes Vzz more positive, but uneven p orbitals, which aren't counted, often outweigh it.", "The gradient at Ir1 and Ir2 is less sure than the known error says.", "The remaining notes are on the crystal's structure and ground state.", "In r²SCAN, a gap as narrow as this crystal's is often half the real one, or less."]}, "run_times": {"this_property": ["r²SCAN single point with electric field gradients (20 atoms, 196 k-points): 18 s on 4 vCPUs (Intel Xeon).", "r²SCAN single point (20 atoms, 196 k-points): 24 s on 4 vCPUs (AMD EPYC).", "Together these used 2.8 vCPU-minutes."]}}